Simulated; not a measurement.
{"formula": "Li2ThSnBr8", "space_group": "P-1", "property": "electric field gradients and quadrupole couplings", "method": {"name": "r²SCAN+rVV10", "program": "dft", "known_error": "In our tests on 74 crystals, 83 quadrupole couplings of various elements lay typically 10% from the measured ones, and within 25% four times in five, though small ones can be far off."}, "notes": ["The gradients are for atoms at rest. Vzz is the tensor's principal value of largest size. A coupling is the size of eQVzz/h, for the isotope's tabulated quadrupole moment Q (Stone, IAEA, INDC(NDS)-0833, 2021). A site's number counts its element's sites in the structure's order.", "Spin–orbit coupling is left out, which can move the gradients at and beside Th and Sn. In our tests it moved some heavy elements' by next to nothing, and Bi's in Bi₂Se₃ by over half.", "We haven't compared a gradient at Th with measurement, so the known error doesn't cover it.", "The remaining notes are on the crystal's structure and ground state.", "The gap of a halide in r²SCAN+rVV10 is typically 25 to 35% too narrow, by our tests."], "caution": "Some of these results are doubtful; see the notes after them.", "values": {"sites": {"Li": {"Vzz_1e21_V_per_m2": 0.079, "asymmetry": 0.57, "isotope": "7Li", "quadrupole_coupling_size_MHz": 0.076, "highest_NQR_line_MHz": 0.04}, "Th": {"Vzz_1e21_V_per_m2": 19.1, "asymmetry": 0.42, "isotope": "229Th", "quadrupole_coupling_size_MHz": 1439, "highest_NQR_line_MHz": 418}, "Sn": {"Vzz_1e21_V_per_m2": -7.98, "asymmetry": 0.75}, "Br1": {"Vzz_1e21_V_per_m2": -12.8, "asymmetry": 0.87, "Vzz_axis": "at 87° to its shortest bond (to Th)", "isotope": "79Br", "quadrupole_coupling_size_MHz": 95.5, "highest_NQR_line_MHz": 53.4}, "Br2": {"Vzz_1e21_V_per_m2": -11.3, "asymmetry": 0.39, "Vzz_axis": "at 56° to its shortest bond (to Li)", "isotope": "79Br", "quadrupole_coupling_size_MHz": 84.4, "highest_NQR_line_MHz": 43.3}, "Br3": {"Vzz_1e21_V_per_m2": 7.02, "asymmetry": 0.94, "Vzz_axis": "at 41° to its shortest bond (to Li)", "isotope": "79Br", "quadrupole_coupling_size_MHz": 52.4, "highest_NQR_line_MHz": 29.8}, "Br4": {"Vzz_1e21_V_per_m2": 12.9, "asymmetry": 0.18, "Vzz_axis": "at 60° to its shortest bond (to Li)", "isotope": "79Br", "quadrupole_coupling_size_MHz": 96.6, "highest_NQR_line_MHz": 48.6}}}, "structure": {"cell": {"a": 6.787, "b": 6.912, "c": 8.781, "alpha": 72.38, "beta": 89.91, "gamma": 78.11}, "sites": [["Li", "2i", 0.4569, 0.354, 0.6721], ["Th", "1a", 0, 0, 0], ["Sn", "1b", 0, 0, 0.5], ["Br", "2i", 0.1177, 0.2385, 0.1822], ["Br", "2i", 0.0978, 0.2646, 0.697], ["Br", "2i", 0.39, 0.748, 0.0466], ["Br", "2i", 0.407, 0.741, 0.5651]], "relaxed_in": "r²SCAN+rVV10", "starting_structure": "a calculated one from the Alexandria database"}, "ground_state": {"method": "r²SCAN+rVV10", "program": "dft", "energy_above_hull_meV_per_atom": 60, "magnetic_order": "none"}, "notes_on_the_results": {"notes": ["By Löwdin's projections, Br1's p orbital along the axis of Vzz holds 1.86 electrons, and the two across it 1.72 each on average; Br2's p orbital along the axis of Vzz holds 1.88 electrons, and the two across it 1.75 each on average; Br4's p orbital along the axis of Vzz holds 1.76 electrons, and the two across it 1.92 each on average. These counts move charge from anions to cations, so they compare only between sites with like neighbours, and to about 0.03 electron. In our tests an imbalance of under 0.2 electron followed the gradient poorly.", "Where the asymmetry is near 1, Vzz's sign and axis say little."]}, "run_times": {"this_property": ["r²SCAN+rVV10 single point with electric field gradients (12 atoms, 120 k-points): 13 s on 16 vCPUs (Intel Xeon).", "r²SCAN+rVV10 single point (12 atoms, 120 k-points): 16 s on 16 vCPUs (AMD EPYC).", "Together these used 7.7 vCPU-minutes."]}}